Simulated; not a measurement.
{"formula": "Ag2O(SO4)", "space_group": "C2/m", "property": "phonon spectrum", "method": {"name": "harmonic phonons by finite displacements in r²SCAN", "program": "The DFT code for the forces and phonopy 4.13 for the interpolation, with our own scripts for the force constants and sums", "known_error": "In our tests on crystals that r²SCAN makes metals without moments, the entropy at 298 K was typically 2% from the measured one and at worst 13% too low (13 crystals), the highest optical frequency at Γ, without any longitudinal shift, typically 4% and at worst 14% (14), and the zone's boundary wasn't tested."}, "notes": ["The force constants are from frozen waves at 6 distinct wavevectors, on a superlattice that is at least 12 Å across. The softest waves were calculated again with more k-points. One further wave was calculated apart, and the interpolation doesn't use it.", "The electrons are smeared by 0.15 eV, which weakens any anomaly that comes from the Fermi surface.", "The sums over the modes are given whether or not the crystal survives to each temperature, and leave out anharmonicity, thermal expansion and the electrons' part.", "The k-points can move a metal's low modes far: in our tests a denser mesh raised one by half in one metal, and made a large imaginary one real in another.", "An instability that the Fermi surface causes between the calculated wavevectors could be missed, as could a weak one to a uniform strain.", "The Debye temperature is that of a Debye spectrum with the same mean frequency, and can lie far from the usual one, which rests on the sound waves.", "Wavevectors q are in the reciprocal axes of the conventional cell."], "caution": "Some of these results are doubtful; see the notes after them.", "values": {"has_imaginary_modes": false, "highest_frequency_cm-1": 1199, "optical_frequencies_at_gamma_cm-1": [58, 63, 66, 71, 80, 82, 84, 92, 100, 106, 113, 131, 131, 146, 179, 196, 207, 224, 237, 256, 262, 268, 317, 403, 412, 423, 454, 459, 505, 508, 570, 579, 580, 592, 592, 599, 612, 917, 924, 930, 940, 1080, 1087, 1180, 1192], "frequencies_at_zone_boundary_cm-1": {"q = (0, 0, 1/2)": [22, 33, 50, 58, 59, 66, 70, 84, 85, 86, 101, 110, 113, 115, 130, 134, 137, 141, 190, 217, 222, 245, 254, 267, 285, 334, 407, 409, 421, 456, 456, 503, 507, 572, 579, 581, 591, 594, 599, 612, 919, 922, 926, 947, 1083, 1090, 1181, 1195], "q = (1, 0, 0)": [27, 31, 60, 61, 62, 67, 71, 76, 86, 90, 100, 104, 108, 117, 121, 129, 131, 184, 206, 210, 218, 230, 256, 274, 300, 334, 401, 412, 414, 451, 462, 506, 508, 566, 572, 583, 590, 597, 604, 610, 920, 921, 934, 939, 1077, 1098, 1185, 1199], "q = (1, 0, 1/2)": [28, 56, 60, 64, 75, 75, 77, 88, 89, 95, 98, 102, 112, 129, 129, 129, 131, 146, 183, 208, 231, 238, 258, 266, 318, 341, 400, 410, 416, 448, 463, 502, 506, 573, 574, 580, 586, 598, 599, 615, 917, 924, 931, 948, 1087, 1096, 1187, 1196], "q = (1/2, 1/2, 0)": [34, 40, 55, 58, 64, 76, 84, 84, 87, 95, 102, 106, 106, 120, 123, 125, 163, 164, 178, 183, 214, 218, 250, 290, 305, 316, 409, 419, 452, 456, 462, 463, 547, 555, 569, 582, 590, 593, 604, 608, 915, 921, 939, 940, 1081, 1096, 1180, 1195], "q = (1/2, 1/2, 1/2)": [38, 44, 49, 59, 66, 74, 75, 83, 87, 92, 93, 104, 107, 115, 120, 123, 161, 163, 188, 188, 226, 227, 242, 273, 297, 309, 411, 416, 456, 456, 462, 464, 548, 555, 573, 579, 590, 595, 604, 607, 916, 916, 938, 941, 1084, 1087, 1189, 1191]}, "dispersion_cm-1": {"(ζ, 0, 0)": {"ζ = 0": [0, 0, 0, 58, 63, 66, 71, 80, 82, 84, 92, 100, 106, 113, 131, 131, 146, 179, 196, 207, 224, 237, 256, 262, 268, 317, 403, 412, 423, 454, 459, 505, 508, 570, 579, 580, 592, 593, 599, 612, 917, 924, 930, 940, 1080, 1087, 1180, 1192], "ζ = 1/2*": [21, 30, 51, 57, 65, 76, 79, 85, 90, 91, 97, 99, 109, 126, 131, 132, 136, 143, 187, 212, 227, 240, 256, 264, 307, 335, 404, 406, 421, 452, 460, 505, 506, 568, 574, 581, 588, 598, 599, 617, 919, 924, 928, 945, 1080, 1097, 1181, 1196], "ζ = 1": [27, 31, 60, 61, 62, 67, 71, 76, 86, 90, 100, 104, 108, 117, 121, 129, 131, 184, 206, 210, 218, 230, 256, 274, 300, 334, 401, 412, 414, 451, 462, 506, 508, 566, 572, 583, 590, 597, 604, 610, 920, 921, 934, 939, 1077, 1098, 1185, 1199]}, "(0, ζ, 0)": {"ζ = 0": [0, 0, 0, 58, 63, 66, 71, 80, 82, 84, 92, 100, 106, 113, 131, 131, 146, 179, 196, 207, 224, 237, 256, 262, 268, 317, 403, 412, 423, 454, 459, 505, 508, 570, 579, 580, 592, 593, 599, 612, 917, 924, 930, 940, 1080, 1087, 1180, 1192], "ζ = 1/2*": [18, 44, 46, 60, 66, 71, 79, 84, 88, 92, 101, 104, 104, 105, 123, 123, 161, 163, 187, 191, 227, 228, 239, 276, 300, 307, 408, 419, 456, 459, 460, 461, 550, 554, 568, 583, 591, 594, 603, 606, 914, 918, 938, 941, 1078, 1092, 1182, 1195], "ζ = 1": [27, 31, 60, 61, 62, 67, 71, 76, 86, 90, 100, 104, 108, 117, 121, 129, 131, 184, 206, 210, 218, 230, 256, 274, 300, 334, 401, 412, 414, 451, 462, 506, 508, 566, 572, 583, 590, 597, 604, 610, 920, 921, 934, 939, 1077, 1098, 1185, 1199]}, "(0, 0, ζ)": {"ζ = 0": [0, 0, 0, 58, 63, 66, 71, 80, 82, 84, 92, 100, 106, 113, 131, 131, 146, 179, 196, 207, 224, 237, 256, 262, 268, 317, 403, 412, 423, 454, 459, 505, 508, 570, 579, 580, 592, 593, 599, 612, 917, 924, 930, 940, 1080, 1087, 1180, 1192], "ζ = 1/4*": [16, 22, 49, 58, 63, 64, 76, 78, 84, 84, 98, 100, 104, 116, 124, 132, 139, 175, 186, 211, 218, 249, 259, 262, 278, 321, 405, 413, 422, 454, 459, 504, 507, 571, 579, 581, 591, 593, 599, 612, 918, 923, 927, 944, 1082, 1088, 1181, 1194], "ζ = 1/2": [22, 33, 50, 58, 59, 66, 70, 84, 85, 86, 101, 110, 113, 115, 130, 134, 137, 141, 190, 217, 222, 245, 254, 267, 285, 334, 407, 409, 421, 456, 456, 503, 507, 572, 579, 581, 591, 594, 599, 612, 919, 922, 926, 947, 1083, 1090, 1181, 1195]}}, "density_of_states": {"bin_width_cm-1": 100, "percent_of_modes": [23, 17, 11, 3, 12, 14, 4, 0, 0, 8, 4, 4]}, "mean_frequency_cm-1": 400, "mean_frequency_by_element_cm-1": {"Ag": 134, "S": 639, "O": 458}, "debye_temperature_of_the_mean_frequency_K": 767, "widest_gap_cm-1": 296, "branch_groups": [{"branches": 26, "range_cm-1": [0, 341], "kinetic_energy_percent": {"O": 48, "Ag": 44}}, {"branches": 14, "range_cm-1": [400, 618], "kinetic_energy_percent": {"O": 85, "S": 11}}, {"branches": 4, "range_cm-1": [914, 948], "kinetic_energy_percent": {"O": 75, "S": 25}}, {"branches": 2, "range_cm-1": [1077, 1099], "kinetic_energy_percent": {"O": 68, "S": 32}}, {"branches": 2, "range_cm-1": [1179, 1199], "kinetic_energy_percent": {"O": 57, "S": 43}}], "zero_point_energy_meV_per_atom": 74.3, "vibrational_free_energy_meV_per_atom": {"50 K": 74, "100 K": 70, "200 K": 56, "298 K": 35, "600 K": -65, "1000 K": -251}, "vibrational_entropy_J_per_K_mol_atoms": {"50 K": 3.7, "100 K": 9.1, "200 K": 17.6, "298 K": 24.2, "600 K": 38.5, "1000 K": 50.3}, "isochoric_heat_capacity_J_per_K_mol_atoms": {"50 K": 5.7, "100 K": 9.9, "200 K": 14.9, "298 K": 18.0, "600 K": 22.3, "1000 K": 23.9}, "isochoric_specific_heat_at_298_K_J_per_g_K": 0.44, "mean_on_site_force_constant_N_per_m": {"Ag": 187, "S": 1080, "O": 296}, "rms_displacement_along_one_axis_at_298_K_Å": null, "rms_displacement_along_one_axis_at_0_K_Å": null, "rms_displacement_by_axis_at_298_K_Å": null}, "structure": {"cell": {"a": 10.129, "b": 6.877, "c": 7.872, "beta": 121.15}, "sites": [["Ag", "4e", 0.25, 0.25, 0], ["Ag", "4i", 0.0937, 0, 0.2502], ["S", "4i", 0.4276, 0, 0.702], ["O", "4i", 0.1428, 0, 0.9879], ["O", "4i", 0.3382, 0, 0.7987], ["O", "4i", 0.3315, 0, 0.4847], ["O", "8j", 0.0285, 0.3211, 0.7579]], "relaxed_in": "r²SCAN", "starting_structure": "a calculated one from the Open Quantum Materials Database"}, "ground_state": {"method": "r²SCAN", "program": "dft", "energy_above_hull_meV_per_atom": 89, "magnetic_order": "none"}, "notes_on_the_results": {"notes": ["No mode is imaginary at the wavevectors that were calculated. Between them the interpolation dips to 11i cm⁻¹ in a few modes, which is probably its own error. Calculated directly at q = (1/2, 0, −1/2), where it gave 11i, the lowest mode is 15 cm⁻¹. At its other dips, calculated directly, the lowest mode is 11 cm⁻¹ at q = (1/4, 0, −1/8).", "The zone's boundary is listed only where a wave doubles the cell. The softest mode there has 60% of its kinetic energy on Ag, 29% on O and 11% on S, and moves the atoms mostly along b. O moves furthest.", "The displacements are unsettled and may be far off, and the sums at 50 to 200 K are less sure than the rest, since they rest on the longest waves, which the interpolation makes too soft.", "It's calculated as a metal, without LO–TO splitting, so if the real crystal has a gap, the top of each band of modes may be too low.", "The dispersion's lines are in the reciprocal axes of the conventional cell, and run from Γ up to the wave that doubles the primitive cell. A point with * is interpolated, which is least sure for the lowest branches, and can make a real mode imaginary. Here the interpolation may well make the lowest modes too soft.", "The remaining notes are on the crystal's structure and ground state.", "In r²SCAN, a gap as narrow as this crystal's is often half the real one, or less."]}, "run_times": {"this_property": ["r²SCAN single point, 235 runs: from 9 s (16 atoms, 216 k-points) to 7.8 min (128 atoms, 27 k-points) on 16 vCPUs, summing to 6.3 h.", "phonopy, phonon spectrum and thermal properties from given force constants (16 atoms): 2 s on 4 vCPUs (AMD EPYC).", "phonopy, phonon density of states from given force constants (16 atoms): 2 s on 4 vCPUs (Intel Xeon).", "phonopy, phonon dispersion from given force constants (16 atoms): 1 s on 4 vCPUs (Intel Xeon).", "Together these used 100 vCPU-hours."]}}